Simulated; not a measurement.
{"formula": "BaSrPdZn", "space_group": "R3m", "property": "Bader charges", "method": {"name": "r²SCAN+rVV10, with Bader's analysis of the density", "program": "our DFT code", "known_error": "In our tests on over 100 crystals, our DFT code's and VASP's mean charges of an element differed by 0.01 e in the median, and by about 0.3 e at most, in perchlorates, where our DFT code's match a calculation with all the electrons."}, "notes": ["A Bader charge is not an oxidation state: in a salt it's usually smaller, and in an alloy it also counts how the atoms share the space.", "Our own script averages the atoms' charges, and gives any maximum of the density on a bond between two like atoms of a non-metal or metalloid to those atoms.", "Electrons between the atoms, as in an electride, count as an atom's unless the density has a maximum there."], "structure": {"cell": {"a": 4.461, "c": 24.303}, "sites": [["Ba", "3a", 0, 0, 0], ["Sr", "3a", 0, 0, 0.1708], ["Pd", "3a", 0, 0, 0.4221], ["Zn", "3a", 0, 0, 0.7564]], "relaxed_in": "r²SCAN+rVV10", "starting_structure": "a calculated one from the Alexandria database"}, "values": {"mean_charges_e": {"Ba": 0.9, "Sr": 0.84, "Pd": -1.37, "Zn": -0.37}, "mean_basin_volumes_Å3": {"Ba": 41.6, "Sr": 40.2, "Pd": 33.4, "Zn": 24.4}}, "ground_state": {"method": "r²SCAN+rVV10", "program": "our DFT code", "energy_above_hull_meV_per_atom": 0, "magnetic_order": "none"}, "run_times": {"this_property": ["Our DFT code, r²SCAN+rVV10 single point with Bader charges (4 atoms, 1,728 k-points): 50 s on 4 vCPUs (AMD EPYC)."]}}